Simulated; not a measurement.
{"series": "Ions by the loss of Br from SnBrX3, in the gas", "what_changes": "the ligand X", "about": "These values are gathered from the members' own records, and the series may have further members that aren't given here. A pair of members is compared in the methods that have both. The methods disagree on it if two put it in opposite orders, each by more than any stated margin, and it's otherwise too close to tell if one is within that margin. Signs are counted likewise. A percentage is null where the mean size is within the margin. Agreement between methods doesn't show that they're right.", "quantities": [{"quantity": "the threshold at 0 K of dissociative attachment, with the electron on what is lost, in eV", "methods_and_checks": ["A threshold is the least energy that an electron has to bring for the parts at rest, with no barrier or resonance calculated, and a negative one means that the step gives out energy. Single points in PySCF, in a triple-zeta basis with diffuse functions (quadruple zeta for CCSD(T)), on ωB97X-D3(BJ) structures, with a shared spin–orbit shift and, unless the value is vertical, zero-point energy. A member may never have been made. Each ion has the lowest form that any start reached. Other isomers weren't searched for, and may lie lower. Thresholds of attachment aren't checked against measurements."], "members": [{"member": "e⁻ + SnH3Br → SnH3 + Br⁻ (X = H)", "ωB97M-V": 0.1, "PBE0-D3(BJ)": 0.13, "r²SCAN-D4": 0.06, "B2GP-PLYP-D3(BJ)": 0.17, "CCSD(T)": 0.12}, {"member": "e⁻ + SnMe3Br → SnMe3 + Br⁻ (X = Me)", "ωB97M-V": 0.42, "PBE0-D3(BJ)": 0.44, "r²SCAN-D4": 0.36, "B2GP-PLYP-D3(BJ)": 0.48, "CCSD(T)": 0.45}, {"member": "e⁻ + SnF3Br → SnF3 + Br⁻ (X = F)", "ωB97M-V": -0.27, "PBE0-D3(BJ)": -0.25, "r²SCAN-D4": -0.31, "B2GP-PLYP-D3(BJ)": -0.19, "CCSD(T)": -0.15}, {"member": "e⁻ + SnCl3Br → SnCl3 + Br⁻ (X = Cl)", "ωB97M-V": -0.28, "PBE0-D3(BJ)": -0.28, "r²SCAN-D4": -0.36, "B2GP-PLYP-D3(BJ)": -0.23, "CCSD(T)": -0.21}, {"member": "e⁻ + SnBrI3 → SnI3 + Br⁻ (X = I)", "ωB97M-V": -0.42, "PBE0-D3(BJ)": -0.43, "r²SCAN-D4": -0.53, "B2GP-PLYP-D3(BJ)": -0.39, "CCSD(T)": -0.39}], "agreement": {"margin": 0.05, "all methods": {"on_each_member's_sign": {"agree": 5, "disagree": 0}, "on_each_pair's_order": {"agree": 9, "disagree": 0, "too_close_to_tell": 1}}, "PBE0-D3(BJ) against ωB97M-V": {"on_each_member's_sign": {"agree": 5, "disagree": 0}, "on_each_pair's_order": {"agree": 9, "disagree": 0, "too_close_to_tell": 1}, "mean_difference": 0.012, "mean_absolute_difference_as_percent_of_the_mean_size": 5.4, "mean_absolute_difference_in_changes_between_members_as_percent_of_their_mean_size": 4.9}, "r²SCAN-D4 against ωB97M-V": {"on_each_member's_sign": {"agree": 5, "disagree": 0}, "on_each_pair's_order": {"agree": 9, "disagree": 0, "too_close_to_tell": 1}, "mean_difference": -0.066, "mean_absolute_difference_as_percent_of_the_mean_size": 22.1, "mean_absolute_difference_in_changes_between_members_as_percent_of_their_mean_size": 8.7}, "B2GP-PLYP-D3(BJ) against ωB97M-V": {"on_each_member's_sign": {"agree": 5, "disagree": 0}, "on_each_pair's_order": {"agree": 9, "disagree": 0, "too_close_to_tell": 1}, "mean_difference": 0.058, "mean_absolute_difference_as_percent_of_the_mean_size": 19.5, "mean_absolute_difference_in_changes_between_members_as_percent_of_their_mean_size": 5.8}, "CCSD(T) against ωB97M-V": {"on_each_member's_sign": {"agree": 5, "disagree": 0}, "on_each_pair's_order": {"agree": 9, "disagree": 0, "too_close_to_tell": 1}, "mean_difference": 0.054, "mean_absolute_difference_as_percent_of_the_mean_size": 18.1, "mean_absolute_difference_in_changes_between_members_as_percent_of_their_mean_size": 11.7}}}, {"quantity": "the threshold at 0 K of dissociative ionisation, in eV", "methods_and_checks": ["A threshold is the least energy that an electron has to bring for the parts at rest, with no barrier or resonance calculated, and a negative one means that the step gives out energy. Single points in PySCF, in a triple-zeta basis with diffuse functions (quadruple zeta for CCSD(T)), on ωB97X-D3(BJ) structures, with a shared spin–orbit shift and, unless the value is vertical, zero-point energy. A member may never have been made. Each ion has the lowest form that any start reached. Other isomers weren't searched for, and may lie lower. The check that follows covers only the members that are marked as within it. On 16 measured thresholds of dissociative ionisation (of halomethanes, three hydrides and three carbonyls), ωB97M-V is off by a mean of 0.25 eV (2.1%), which passes the limit of 3% that was set beforehand, as do its trends."], "members": [{"member": "e⁻ + SnH3Br → SnH3⁺ + Br + 2 e⁻ (X = H)", "ωB97M-V": 10.89, "PBE0-D3(BJ)": 11.02, "r²SCAN-D4": 11.13, "B2GP-PLYP-D3(BJ)": 10.97, "CCSD(T)": 10.99}, {"member": "e⁻ + SnMe3Br → SnMe3⁺ + Br + 2 e⁻ (X = Me)", "ωB97M-V": 9.95, "PBE0-D3(BJ)": 9.99, "r²SCAN-D4": 10.09, "B2GP-PLYP-D3(BJ)": 10.01, "CCSD(T)": 10.07}, {"member": "e⁻ + SnF3Br → SnF3⁺ + Br + 2 e⁻ (X = F)", "ωB97M-V": 13.11, "PBE0-D3(BJ)": 13.17, "r²SCAN-D4": 13.22, "B2GP-PLYP-D3(BJ)": 13.2, "CCSD(T)": 13.2}, {"member": "e⁻ + SnCl3Br → SnCl3⁺ + Br + 2 e⁻ (X = Cl)", "ωB97M-V": 11.62, "PBE0-D3(BJ)": 11.68, "r²SCAN-D4": 11.75, "B2GP-PLYP-D3(BJ)": 11.68, "CCSD(T)": 11.7}, {"member": "e⁻ + SnBrI3 → SnI3⁺ + Br + 2 e⁻ (X = I)", "ωB97M-V": 10.55, "PBE0-D3(BJ)": 10.54, "r²SCAN-D4": 10.57, "B2GP-PLYP-D3(BJ)": 10.48, "CCSD(T)": 10.51}], "agreement": {"margin": 0.05, "all methods": {"on_each_member's_sign": {"agree": 5, "disagree": 0}, "on_each_pair's_order": {"agree": 10, "disagree": 0}}, "PBE0-D3(BJ) against ωB97M-V": {"on_each_member's_sign": {"agree": 5, "disagree": 0}, "on_each_pair's_order": {"agree": 10, "disagree": 0}, "mean_difference": 0.056, "mean_absolute_difference_as_percent_of_the_mean_size": 0.5, "mean_absolute_difference_in_changes_between_members_as_percent_of_their_mean_size": 4.1}, "r²SCAN-D4 against ωB97M-V": {"on_each_member's_sign": {"agree": 5, "disagree": 0}, "on_each_pair's_order": {"agree": 10, "disagree": 0}, "mean_difference": 0.128, "mean_absolute_difference_as_percent_of_the_mean_size": 1.1, "mean_absolute_difference_in_changes_between_members_as_percent_of_their_mean_size": 6.4}, "B2GP-PLYP-D3(BJ) against ωB97M-V": {"on_each_member's_sign": {"agree": 5, "disagree": 0}, "on_each_pair's_order": {"agree": 10, "disagree": 0}, "mean_difference": 0.044, "mean_absolute_difference_as_percent_of_the_mean_size": 0.6, "mean_absolute_difference_in_changes_between_members_as_percent_of_their_mean_size": 4.6}, "CCSD(T) against ωB97M-V": {"on_each_member's_sign": {"agree": 5, "disagree": 0}, "on_each_pair's_order": {"agree": 10, "disagree": 0}, "mean_difference": 0.07, "mean_absolute_difference_as_percent_of_the_mean_size": 0.8, "mean_absolute_difference_in_changes_between_members_as_percent_of_their_mean_size": 4.6}}}, {"quantity": "the threshold at 0 K of dissociative attachment, with the electron on what remains, in eV", "methods_and_checks": ["A threshold is the least energy that an electron has to bring for the parts at rest, with no barrier or resonance calculated, and a negative one means that the step gives out energy. Single points in PySCF, in a triple-zeta basis with diffuse functions (quadruple zeta for CCSD(T)), on ωB97X-D3(BJ) structures, with a shared spin–orbit shift and, unless the value is vertical, zero-point energy. A member may never have been made. Each ion has the lowest form that any start reached. Other isomers weren't searched for, and may lie lower. Thresholds of attachment aren't checked against measurements."], "members": [{"member": "e⁻ + SnH3Br → SnH3⁻ + Br (X = H)", "ωB97M-V": 1.47, "PBE0-D3(BJ)": 1.56, "r²SCAN-D4": 1.54, "B2GP-PLYP-D3(BJ)": 1.58, "CCSD(T)": 1.49}, {"member": "e⁻ + SnMe3Br → SnMe3⁻ + Br (X = Me)", "ωB97M-V": 2.09, "PBE0-D3(BJ)": 2.23, "r²SCAN-D4": 2.18, "B2GP-PLYP-D3(BJ)": 2.15, "CCSD(T)": 2.08}, {"member": "e⁻ + SnF3Br → SnF3⁻ + Br (X = F)", "ωB97M-V": -1.17, "PBE0-D3(BJ)": -1.01, "r²SCAN-D4": -0.96, "B2GP-PLYP-D3(BJ)": -1.15, "CCSD(T)": -1.07}, {"member": "e⁻ + SnCl3Br → SnCl3⁻ + Br (X = Cl)", "ωB97M-V": -1.14, "PBE0-D3(BJ)": -1.01, "r²SCAN-D4": -1.01, "B2GP-PLYP-D3(BJ)": -1.13, "CCSD(T)": -1.08}, {"member": "e⁻ + SnBrI3 → SnI3⁻ + Br (X = I)", "ωB97M-V": -1.1, "PBE0-D3(BJ)": -0.97, "r²SCAN-D4": -0.97, "B2GP-PLYP-D3(BJ)": -1.03, "CCSD(T)": -1.04}], "agreement": {"margin": 0.05, "all methods": {"on_each_member's_sign": {"agree": 5, "disagree": 0}, "on_each_pair's_order": {"agree": 7, "disagree": 0, "too_close_to_tell": 3}}, "PBE0-D3(BJ) against ωB97M-V": {"on_each_member's_sign": {"agree": 5, "disagree": 0}, "on_each_pair's_order": {"agree": 7, "disagree": 0, "too_close_to_tell": 3}, "mean_difference": 0.13, "mean_absolute_difference_as_percent_of_the_mean_size": 9.3, "mean_absolute_difference_in_changes_between_members_as_percent_of_their_mean_size": 1.6}, "r²SCAN-D4 against ωB97M-V": {"on_each_member's_sign": {"agree": 5, "disagree": 0}, "on_each_pair's_order": {"agree": 7, "disagree": 0, "too_close_to_tell": 3}, "mean_difference": 0.126, "mean_absolute_difference_as_percent_of_the_mean_size": 9.0, "mean_absolute_difference_in_changes_between_members_as_percent_of_their_mean_size": 3.5}, "B2GP-PLYP-D3(BJ) against ωB97M-V": {"on_each_member's_sign": {"agree": 5, "disagree": 0}, "on_each_pair's_order": {"agree": 8, "disagree": 0, "too_close_to_tell": 2}, "mean_difference": 0.054, "mean_absolute_difference_as_percent_of_the_mean_size": 3.9, "mean_absolute_difference_in_changes_between_members_as_percent_of_their_mean_size": 2.7}, "CCSD(T) against ωB97M-V": {"on_each_member's_sign": {"agree": 5, "disagree": 0}, "on_each_pair's_order": {"agree": 7, "disagree": 0, "too_close_to_tell": 3}, "mean_difference": 0.046, "mean_absolute_difference_as_percent_of_the_mean_size": 3.6, "mean_absolute_difference_in_changes_between_members_as_percent_of_their_mean_size": 2.8}}}]}